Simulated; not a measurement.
{"property": "binding energies and charge levels of a defect pair", "host": "silicon", "formula": "Si", "space_group": "Fd-3m", "defect": "Pt on a site of Si next to Sb on a site of Si", "symbol": "Pt_Si–Sb_Si", "method": "The defects' values and the gaps are calculated by DFT, and not measured. The main ones are the hybrid HSE06's, with r²SCAN's beside them where those were obtained. The program is the DFT code, a plane-wave PAW code, at 420 eV, with one mean-value k-point in each supercell. In every functional the cell is held at r²SCAN's lattice, and the host's sites and the distances between them are r²SCAN's. At each charge r²SCAN relaxed many starts in the small cell (sites, bonds made or broken, spins and random moves), and the best of those in the main cell. HSE06 then relaxed the best few at the charges that might be stable, with further starts where a carrier might settle on one atom. In the main cell the lowest states' energies add r²SCAN's change from that k-point to a 2×2×2 mesh. Charged cells have Kumagai and Oba's correction (Phys. Rev. B 89, 195205), by our own code, with the static permittivity. Band edges are the perfect crystal's in the same functional, a hybrid's from a coarse mesh plus r²SCAN's change to a fine one, and they aren't shifted to the measured gap. As a check of the size, r²SCAN's lowest structures were relaxed again in the large cell. There is no spin–orbit coupling, dispersion term or vibrational energy. Each run's spin is collinear and fixed. Open shells with no net spin were tried only on dangling bonds in a covalent crystal, or where some moments had turned over by themselves. Holes on separate anions were mostly tried only with parallel spins, so their net spin is undecided.", "known_error": "Against 60 measured levels of pairs, most of them in Si and none a deep one in an oxide, this method's HSE06 missed by 0.09 eV on average and by at most 0.42, so close levels or spins may be in the wrong order, and 14 of the 60 came out metastable or at or beyond a band's edge. Against 18 measured binding energies HSE06 missed by 0.21 eV on average and by at most 0.74, nearly always binding too strongly. Other functionals' values weren't checked against measurements. Levels in wide-gap oxides and nitrides are probably less sure, since they move with the share of exact exchange. The large cell moved about 95% of r²SCAN's levels and bindings by 0.09 eV or less, though it tends to move a layered host's further. Searching 61 defects again, with three times the random moves, found a lower state in HSE06 for 5 of them, by 0.2 to 0.5 eV, and at 7 of 183 stable charges.", "definitions": "The two parts are nearest neighbours of their kinds of site, and an interstitial lies beside its partner or on an atom beside it. A binding energy is the separate parts' energy less the pair's, so it's positive where they attract. At a fixed charge the parts share it in the cheapest way that their counted states allow, which may leave a hole (h⁺) or an electron (e⁻) to the crystal. At a given Fermi level each has its own stable charge, and electrons come and go at that level. A neutral defect is the lowest of its neutral state and its charged ones with their carriers given to the crystal, at the band's edge or self-trapped. Each charge has the lowest sites, shape and spin that were found for it, so a level may join states on unlike sites. Levels are thermodynamic. Stable charges, structures and unlabelled values are HSE06's. A level at or just beyond an edge is of a localised state, and may lie inside the real gap, above all where HSE06's is too narrow. Another functional's values are for the same charges, from its own valence band, and may lie outside its own gap. They're left out where no such state was obtained in it, or its lowest isn't counted. A state isn't counted if a carrier has over 30% of its weight spread on the far half of the atoms, so shallow, hydrogen-like levels are missing, and such a donor or acceptor shows as charged across the gap. Nor is one in which the host breaks down at an extreme charge, by joining its anions with more holes than the parts bring or by further atoms leaving their sites, though most that have a milder charge's shape do count, as do most pairs with v_O at +2. Such states weren't searched in full. A state's energy is its cell's less the perfect cell's, with its electrons exchanged at the valence band's top and no reservoir for its atoms. Its nearest atoms are in Å from its middle. An atom's moment is the spin in its share of the cell, which can be a neighbour's dangling bond's. A small v is a vacancy.", "notes_with_values_in_HSE06_unless_they_name_another_method": ["Some of these results are doubtful; see the notes after them."], "band_gap_eV": {"HSE06": 1.14, "r2SCAN": 0.77}, "binding_energies": {"at_fixed_charge": [{"reaction": "Pt_Si(0) + Sb_Si(+1) → Pt_Si–Sb_Si(+1)", "binding_eV": {"HSE06": 0.21, "r2SCAN": 0.17, "r2SCAN_in_the_large_cell": 0.16}}, {"reaction": "Pt_Si(-1) + Sb_Si(+1) → Pt_Si–Sb_Si(0)", "binding_eV": {"HSE06": 0.52, "r2SCAN": 0.39, "r2SCAN_in_the_large_cell": 0.41}}, {"reaction": "Pt_Si(-1) + Sb_Si(+1) + e⁻ → Pt_Si–Sb_Si(-1)", "binding_eV": {"HSE06": 0.71}}], "by_fermi_level_in_HSE06": [{"fermi_level": "the valence band's top", "reaction": "Pt_Si(+2) + Sb_Si(+1) + 2 e⁻ → Pt_Si–Sb_Si(+1)", "binding_eV": {"HSE06": -0.23}}, {"fermi_level": "mid-gap", "reaction": "Pt_Si(0) + Sb_Si(+1) + e⁻ → Pt_Si–Sb_Si(0)", "binding_eV": {"HSE06": 0.25}}, {"fermi_level": "the conduction band's bottom", "reaction": "Pt_Si(-1) + Sb_Si(+1) + e⁻ → Pt_Si–Sb_Si(-1)", "binding_eV": {"HSE06": 0.71}}], "between_neutral_defects_in_HSE06": {"binding_eV": {"HSE06": 0.82}, "with_their_carriers_in_the_crystal": ["Sb_Si(+1)"]}, "further_apart_in_r2SCAN": {"charge": -1, "about": "Some pairings beyond nearest neighbours, on the nearest pair's kinds of site, each relaxed once at its spin, with no search. A negative energy means that it's bound more strongly.", "pairings": [{"sites_apart_Å": 3.85, "energy_above_the_nearest_pair_eV": {"r2SCAN": 0.01}}, {"sites_apart_Å": 4.52, "energy_above_the_nearest_pair_eV": {"r2SCAN": 0.22}}, {"sites_apart_Å": 5.45, "energy_above_the_nearest_pair_eV": {"r2SCAN": 0.3}}]}}, "stable_charges_in_HSE06": [1, 0, -1], "charge_transition_levels": [{"transition": "(+1/0)", "above_valence_band_eV": {"HSE06": 0.53, "r2SCAN": 0.41, "r2SCAN_in_the_large_cell": 0.43}, "below_conduction_band_in_HSE06_eV": 0.61}, {"transition": "(0/-1)", "above_valence_band_eV": {"HSE06": 0.96, "r2SCAN": 0.69, "r2SCAN_in_the_large_cell": 0.68}, "below_conduction_band_in_HSE06_eV": 0.19}], "levels_at_or_just_beyond_an_edge_in_HSE06": [{"transition": "(+2/+1)", "above_valence_band_eV": {"HSE06": -0.07, "r2SCAN": -0.12, "r2SCAN_in_the_large_cell": -0.11}, "below_conduction_band_in_HSE06_eV": 1.21}], "parts_alone": {"Pt_Si": {"stable_charges_in_HSE06": [2, 1, 0, -1], "charge_transition_levels": [{"transition": "(+2/+1)", "above_valence_band_eV": {"HSE06": 0.05, "r2SCAN": -0.06, "r2SCAN_in_the_large_cell": -0.04}, "below_conduction_band_in_HSE06_eV": 1.09}, {"transition": "(+1/0)", "above_valence_band_eV": {"HSE06": 0.38, "r2SCAN": 0.27, "r2SCAN_in_the_large_cell": 0.26}, "below_conduction_band_in_HSE06_eV": 0.76}, {"transition": "(0/-1)", "above_valence_band_eV": {"HSE06": 0.84, "r2SCAN": 0.63, "r2SCAN_in_the_large_cell": 0.67}, "below_conduction_band_in_HSE06_eV": 0.3}]}, "Sb_Si": {"stable_charges_in_HSE06": [1], "charge_transition_levels": []}}, "states": [{"method": "HSE06, with r²SCAN's change to the finer mesh in its energy", "charge": 3, "stable_for_fermi_levels_eV": null, "net_spin_μB": 0, "structure": "One Sb lies on a 4-fold site of Si, with 3 Si at 2.56 to 2.57 Å and 1 Pt at 2.58 Å. One Pt lies on a 4-fold site of Si, with 3 Si at 2.36 Å and 1 Sb at 2.58 Å. Those two atoms are 2.58 Å apart.", "energy_eV": {"HSE06": -17740.419}, "of_which_Kumagai_Oba_correction_eV": 1.071}, {"method": "HSE06, with r²SCAN's change to the finer mesh in its energy", "charge": 2, "stable_for_fermi_levels_eV": null, "net_spin_μB": 1, "structure": "One Pt lies on a 4-fold site of Si, with 3 Si at 2.34 to 2.35 Å and 1 Sb at 2.57 Å. One Sb lies on a 4-fold site of Si, with 3 Si at 2.53 to 2.56 Å and 1 Pt at 2.57 Å. Those two atoms are 2.57 Å apart. Its largest moments, in μB, are 0.21 on Pt, 0.17 on Sb and 0.10 on Si.", "energy_eV": {"HSE06": -17740.767}, "of_which_Kumagai_Oba_correction_eV": 0.548}, {"method": "HSE06, with r²SCAN's change to the finer mesh in its energy", "charge": 1, "stable_for_fermi_levels_eV": [0.0, 0.53], "net_spin_μB": 0, "structure": "One Pt lies on a 4-fold site of Si, with 3 Si at 2.31 to 2.34 Å and 1 Sb at 2.55 Å. One Sb lies on a 4-fold site of Si, with 3 Si at 2.50 to 2.56 Å and 1 Pt at 2.55 Å. Those two atoms are 2.55 Å apart.", "energy_eV": {"HSE06": -17740.835}, "of_which_Kumagai_Oba_correction_eV": 0.184, "nearest_atoms": ["Pt -0.79 0.61 0.79", "Sb 0.79 -0.61 -0.79", "Si -2.23 -0.47 2.23", "Si 0.50 2.06 2.10", "Si -2.10 2.06 -0.50", "Si 2.22 0.86 -2.22", "Si 2.11 -2.11 0.80", "Si -0.80 -2.11 -2.11"], "next_state_found": {"method": "HSE06, with r²SCAN's change to the finer mesh in its energy", "higher_by_eV": {"HSE06": 0.17}, "net_spin_μB": 2, "structure": "One Pt lies on a 4-fold site of Si, with 3 Si at 2.33 to 2.35 Å and 1 Sb at 2.57 Å. One Sb lies on a 4-fold site of Si, with 3 Si at 2.55 Å and 1 Pt at 2.57 Å. Those two atoms are 2.57 Å apart. Its largest moments, in μB, are 0.47 on Pt, 0.26 on Si, 0.21 on Sb, 0.12 on Si and 0.11 on Si."}}, {"method": "HSE06, with r²SCAN's change to the finer mesh in its energy", "charge": 0, "stable_for_fermi_levels_eV": [0.53, 0.96], "net_spin_μB": 1, "structure": "One Pt lies on a 4-fold site of Si, with 3 Si at 2.30 to 2.33 Å and 1 Sb at 2.55 Å. One Sb lies on a 4-fold site of Si, with 3 Si at 2.52 to 2.53 Å and 1 Pt at 2.55 Å. Those two atoms are 2.55 Å apart. Its largest moments, in μB, are 0.24 on Pt and 0.20 on Si.", "energy_eV": {"HSE06": -17740.303}, "of_which_Kumagai_Oba_correction_eV": 0, "nearest_atoms": ["Pt -0.73 0.74 0.73", "Sb 0.73 -0.74 -0.73", "Si 0.48 2.20 2.04", "Si -2.04 2.20 -0.48", "Si -2.11 -0.55 2.11", "Si -0.79 -2.15 -2.16", "Si 2.16 -2.15 0.79", "Si 2.14 0.82 -2.14"], "next_state_found": {"method": "HSE06, with r²SCAN's change to the finer mesh in its energy", "higher_by_eV": {"HSE06": 0.09}, "net_spin_μB": 1, "structure": "One Sb lies on a 4-fold site of Si, with 3 Si at 2.55 to 2.56 Å and 1 Pt at 2.57 Å. One Pt lies 0.31 Å from a 4-fold site of Si, with 3 Si at 2.31 to 2.33 Å and 1 Sb at 2.57 Å. Those two atoms are 2.57 Å apart. Its largest moments, in μB, are 0.29 on Pt and 0.18 on Sb."}}, {"method": "HSE06, with r²SCAN's change to the finer mesh in its energy", "charge": -1, "stable_for_fermi_levels_eV": [0.96, 1.14], "net_spin_μB": 0, "structure": "One Sb lies on a 4-fold site of Si, with 3 Si at 2.53 Å and 1 Pt at 2.55 Å. One Pt lies on a 4-fold site of Si, with 3 Si at 2.28 to 2.31 Å and 1 Sb at 2.55 Å. Those two atoms are 2.55 Å apart.", "energy_eV": {"HSE06": -17739.348}, "of_which_Kumagai_Oba_correction_eV": 0.009, "nearest_atoms": ["Sb 0.68 -0.76 0.76", "Pt -0.68 0.76 -0.76", "Si -2.18 -0.57 -1.86", "Si -2.17 1.87 0.57", "Si 0.69 2.09 -2.07", "Si -0.78 -2.22 2.23", "Si 2.16 -2.21 -0.69", "Si 2.15 0.69 2.21"], "next_state_found": {"method": "HSE06, with r²SCAN's change to the finer mesh in its energy", "higher_by_eV": {"HSE06": 0.05}, "net_spin_μB": 2, "structure": "One Sb lies on a 4-fold site of Si, with 3 Si at 2.51 to 2.54 Å and 1 Pt at 2.53 Å. One Pt lies on a 4-fold site of Si, with 3 Si at 2.29 to 2.31 Å and 1 Sb at 2.53 Å. Those two atoms are 2.53 Å apart. Its largest moments, in μB, are 0.49 on Pt, 0.22 on Si, 0.22 on Si and 0.16 on Si."}}, {"method": "HSE06, with r²SCAN's change to the finer mesh in its energy", "charge": -2, "stable_for_fermi_levels_eV": null, "net_spin_μB": 1, "structure": "One Sb lies on a 4-fold site of Si, with 1 Pt at 2.53 Å and 3 Si at 2.53 Å. One Pt lies on a 4-fold site of Si, with 3 Si at 2.28 to 2.29 Å and 1 Sb at 2.53 Å. Those two atoms are 2.53 Å apart. Its largest moments, in μB, are 0.24 on Pt, 0.15 on Si and 0.11 on Si.", "energy_eV": {"HSE06": -17737.887}, "of_which_Kumagai_Oba_correction_eV": 0.21}], "search": {"charges_tried": [-3, -2, -1, 0, 1, 2, 3, 4, 5], "r2SCAN_relaxations_in_the_small_cell": 366, "r2SCAN_relaxations_in_the_main_cell": 17, "HSE06_relaxations": 10}, "host_crystal": {"lattice": "relaxed in r²SCAN", "primitive_cell_Å": ["0.0000 2.7221 -2.7221", "-2.7221 -2.7221 0.0000", "0.0000 2.7221 2.7221"], "atoms_Å": ["Si -2.0415 0.6805 -2.0416", "Si -0.6805 2.0416 2.0416"], "static_permittivity_in_r2SCAN_xx_yy_zz": [11.7, 11.7, 11.7], "supercells": {"small": {"atoms": 64, "nearest_image_Å": 10.9}, "main": {"atoms": 216, "nearest_image_Å": 16.3, "matrix": [[-3, -6, -3], [-3, 0, 3], [-3, 0, -3]], "k_point": [0.23, -0.23, -0.25]}, "large": {"atoms": 512, "nearest_image_Å": 21.8}}}, "notes_on_the_results": {"notes_with_values_in_HSE06_unless_they_name_another_method": ["Pt_Si–Sb_Si(-1) has another spin within 0.1 eV, so its spin is undecided.", "Pt_Si(0) has another spin within 0.1 eV, so its spin is undecided.", "Pt_Si(-1) has another spin within 0.1 eV, so its spin is undecided."]}, "run_times": ["search of many r²SCAN relaxations, four at a time, in the small cell, 13 runs (64 atoms): 256 to 1,046 s each on 16 vCPUs (AMD EPYC).", "r²SCAN relaxation, in the main cell, 21 runs: 70 to 497 s each on 8 vCPUs (AMD EPYC, Intel Xeon).", "HSE06 band edges, in the primitive cell (2 atoms): 7 s on 32 vCPUs (AMD EPYC).", "r²SCAN band edges, in the primitive cell, 2 runs (2 atoms): 6 to 14 s each on 32 vCPUs (AMD EPYC).", "HSE06 relaxation, in the main cell, 11 runs: 7 to 52 s each on one H100.", "r²SCAN single point, in the main cell on 2×2×2 k-points, 22 runs: 87 to 328 s each on 16 vCPUs (AMD EPYC, Intel Xeon).", "r²SCAN single point, in the main cell, 10 runs: 70 to 164 s each on 8 vCPUs (AMD EPYC).", "r²SCAN relaxation, in the large cell: 113 s on 32 vCPUs (AMD EPYC).", "r²SCAN relaxation, in the large cell, 4 runs: 10 to 19 s each on one H100."]}